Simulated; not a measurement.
{"title": "Co-reactant's ligand exchange, on α-cristobalite SiO₂(101) with 4.9 single silanols per nm²: first SiCl₄ binds at O–H and loses Cl as HCl; and in this step H₂O₂ replaces the grafted group's Cl with OOH, releasing HCl", "sort": "co-reactant's ligand exchange", "process": "Steps of this sort occur in a co-reactant's half-cycle of atomic layer deposition. These molecules and this surface are one of many combinations that were calculated for comparison, and need not be a working process.", "equation": "O–SiCl₃* + H₂O₂ → O–SiCl₂(OOH)* + HCl", "notation": "A star marks what is bound to the surface. The atoms before a grafted atom count the surface's hydrogens that its ligands have taken, and it may be bonded to more.", "surface": "α-cristobalite SiO₂(101) with 4.9 single silanols per nm², carrying the product of O–H* + SiCl₄ → O–SiCl₃* + HCl. Its Si atom is bonded to one O of the face's own", "molecules": ["SiCl₄, silicon tetrachloride", "H₂O₂, hydrogen peroxide", "HCl, hydrogen chloride"], "series": [{"series": "on α-cristobalite SiO₂(101) with 4.9 single silanols per nm²: first MCl₄ binds at O–H and loses Cl as HCl; and in this step H₂O₂ replaces the grafted group's Cl with OOH, releasing HCl", "what_changes": "the central atom M", "here": "Si"}, {"series": "on α-cristobalite SiO₂(101) with 4.9 single silanols per nm²: first SiL₄ binds at O–H and loses L as HL; and in this step H₂O₂ replaces the grafted group's L with OOH, releasing HL", "what_changes": "the ligand L", "here": "Cl"}, {"series": "on α-cristobalite SiO₂(101) with 4.9 single silanols per nm²: first a precursor of Si binds at O–H and loses Cl as HCl; and in this step H₂O₂ replaces the grafted group's Cl with OOH, releasing HCl", "what_changes": "the rest of the precursor", "here": "SiCl₄"}, {"series": "on α-cristobalite SiO₂(101) with 4.9 single silanols per nm²: first SiCl₄ binds at O–H and loses Cl as HCl; and in this step HY replaces the grafted group's Cl with Y, releasing HCl", "what_changes": "the molecule HY", "here": "H₂O₂"}], "method": {"slab": "The slab was cut from the bulk crystal, with two sheets of tetrahedra. Its lowest layers are held at the bulk's places, and their cut bonds are capped with H. Its top was annealed with the learned potential PET-MAD-S 1.6, and r²SCAN+rVV10 then chose among several forms. The cell has r²SCAN+rVV10's own lattice constants. For this record DFT relaxed all but the 40 held atoms of the slab's 115 (Si₃₃H₁₅O₆₄Cl₃), in a periodic cell of 12.86 by 12.86 Å at 99° (1.63 nm²) that is 25 Å high. Any DFT that went into making the slab beforehand, as for its lattice constants, was done in our DFT code, another plane-wave PAW code.", "dft": "Plane-wave PAW DFT in VASP 6.6.1, with a cutoff of 500 eV, the Γ point alone, Gaussian smearing of 0.01 eV and a dipole correction. Each gas is one molecule in a box, at the same cutoff. The PAW datasets are VASP's Cl_h, H_GW, O_GW_new and Si, whose projectors are applied in real space on slabs. Structures were converged on r²SCAN+rVV10's own forces, to 0.03 eV/Å unless a doubt says otherwise, by our optimiser, in which a learned potential only chooses the next point. Each energy is then a single point from a fresh start, with its total moment held at a whole number. Where a closed shell on a slab had orbitals that polarise easily, or a narrow gap, a start with opposed moments was tried too, and a triplet if that won, if the gap was narrow or, in r²SCAN+rVV10, if one atom had filled and empty levels close together. A molecule with a small gap was tried at other total moments. Other methods began from r²SCAN+rVV10's moments, and on a slab kept an open shell's total. The lowest state is given, and that search can miss a lower one. The values in HSE06-D3(BJ), rev-vdW-DF2 and RPBE are such single points on r²SCAN+rVV10's structures, and not those methods' own minima or saddles. RPBE has no dispersion term, so can put a state that dispersion binds, as it does a large adsorbed molecule, far too high. Short launches in RPBE start each run, seed its spins, and print the charges of r²SCAN+rVV10's orbitals, which they then hold still. Their energies and forces, of which VASP can warn, aren't used.", "search": "Paths were searched with the potential PET-MAD (PET-MAD-S 1.6, learned from r²SCAN without spin), with D3(BJ) added. From 7 choices of reacting atoms it relaxed 198 poses with the bonds half made, tried to climb from 32 of them to saddles, and drove the bonds from 20 other starts, and found 49 paths, repeats included. The choices were of these sorts: at the grafted Si, with the molecule's hydrogen going straight to the Cl; at the grafted Si, with the molecule's proton passed on by an OH bonded to one Si. A second learned potential made 179 further searches for saddles and relaxed 200 poses of the adsorbed gas. The path that is given began as the second potential's proposal. 10 of the lowest paths were then tried in DFT. The record gives one that runs downhill from the gas if there is one, and otherwise the lowest, preferring those without side reactions. Each saddle has a negative curvature in DFT, and was followed down on both sides. A lower path, or another reaction altogether, may exist. Any barrier between the gas and the path's start wasn't searched for in DFT.", "clusters": "A value “on a cluster” is the slab's in HSE06-D3(BJ), plus the named method's less HSE06-D3(BJ)'s on H7Cl3O4Si2, which is cut from each structure around the reacting atoms, with H on its 4 cut bonds. A gas is its own cluster. Those runs are PySCF's, all-electron and scalar-relativistic (X2C), with density fitting and no counterpoise correction. The functionals are in x2c-TZVPPall with added diffuse functions, and the VV10 and rVV10 terms are evaluated on densities that were converged without them. CCSD(T) is on restricted Hartree–Fock orbitals in x2c-TZVPPall, with a frozen core, and without the empty natural orbitals that MP2 and HSE06 hardly fill. MP2 adds those orbitals and the step to x2c-QZVPPall with diffuse functions, without extrapolating. Whatever the cluster leaves out, such as most of a molecule's binding by dispersion, stays the hybrid's. As a test of the cut, the change from r²SCAN+rVV10 to HSE06-D3(BJ) in the barrier differs by 0.04 eV between cluster and slab, or 4% of that value. In six other cases, ωB97M-V's values on a cluster lay a mean 0.07 eV (6%) from its values on the whole slab in our DFT code, mostly binding more, and 0.19 eV (25%) for one adsorption.", "zero_point_terms": "They are harmonic, from the vibrations of 12 atoms at and around the reacting bonds, with all the others held. Each is for r²SCAN+rVV10's own states, and needn't suit a method whose value is between others. DFT's are from central differences of 0.03 Å, which soften the turning of an X–H, so that a free H₂'s or HF's reads up to about 200i cm⁻¹. "}, "known_errors": ["This sort of step missed our check against measurements. Against 4 measured apparent activation energies, of silanes with silica's OH and of water with Al–CH₃, with zero-point terms added, r²SCAN+rVV10 was off by 0.27 eV on average (31% of their mean size), and too low in 2. On the same structures the error was 0.26 eV (30%) in HSE06-D3(BJ), 0.28 eV (33%) in rev-vdW-DF2, 0.48 eV (56%) in RPBE. Of 5 differences over 0.3 eV between those cases, r²SCAN+rVV10 had the right sign in 3, and was off by 0.45 eV (55%) on average. One reference was measured in supercritical CO₂, and one is our slope through two measured rates. No barrier of a metal precursor, or on a nitride, was checked. As a rough test of energies, one molecule's ligand exchanges in r²SCAN+rVV10 released this share of a whole cycle's measured heat, which includes the film's condensation: 72% for Al₂O₃. These checks, and any counts of repeated searches, are from calculations in our DFT code, another code. On our DFT code's structures for 81 cases, VASP's barriers and energies differed from that code's by a mean 0.016 eV in r²SCAN+rVV10 (1.4% of their mean size), by 0.009 eV or less in HSE06-D3(BJ) and RPBE (under 1%), and by 0.031 eV in rev-vdW-DF2 (3%). In the 38 quickest of 64 cases that were repeated whole, r²SCAN+rVV10's values differed by a median 0.013 eV (1%). But three of those searches ended with another path or site, and had values up to fourfold, or 1.5 eV, apart.", "In 97 random steps of this kind, searched with one potential, a second search with twice the tries found a path more than 0.1 eV lower, or one with no barrier, in 16, where barriers averaged 0.9 eV. Three slower ones hadn't ended, and neither search can find a mechanism that wasn't among its routes.", "In our DFT code, a finer k-mesh moved barriers and reaction energies by under 0.01 eV on average (under 1%), and by 0.17 eV at most.", "Energies are electronic ones, extrapolated to no smearing, with no zero-point, thermal or entropy terms and no spin–orbit coupling. They hold for this slab and coverage, and the slab's size wasn't varied for this case."], "reacting_bonds": {"site_and_mechanism": "at the grafted Si, with the molecule's proton passed on by an OH bonded to one Si", "bonds_to_form": ["Si112–O116", "H118–O105", "H109–Cl113"], "bonds_to_break": ["O116–H118", "O105–H109", "Si112–Cl113"]}, "outcome": "One saddle was found on the path.", "values": [{"quantity": "barrier", "definition": "The energy of the saddle less that of the adsorbed complex. The path itself starts 0.13 eV above the latter, and no barrier between those two was calculated.", "eV": {"r²SCAN+rVV10": 0.86, "CCSD(T) on a cluster": 1.1, "HSE06-D3(BJ)": 0.95, "rev-vdW-DF2": 0.79, "RPBE": 1.14, "ωB97M-V on a cluster": 1.03}, "agreement": "The slab's 3 methods with dispersion span 0.16 eV, or 19% of r²SCAN+rVV10's value.", "zero_point_term_to_add_eV": {"r²SCAN+rVV10": -0.1}}, {"quantity": "saddle's energy from the gas", "definition": "The energy of the saddle less that of the reactants apart. It's negative where the saddle lies below the gas's level.", "eV": {"r²SCAN+rVV10": 0.15, "CCSD(T) on a cluster": 0.51, "HSE06-D3(BJ)": 0.34, "rev-vdW-DF2": 0.17, "RPBE": 1.03, "ωB97M-V on a cluster": 0.43}, "agreement": "The slab's 3 methods with dispersion agree on the sign, and span 0.19 eV, or 127% of r²SCAN+rVV10's value. RPBE, without dispersion, has the same sign as r²SCAN+rVV10.", "zero_point_term_to_add_eV": {"r²SCAN+rVV10": -0.03}}, {"quantity": "reverse barrier", "definition": "The energy of the saddle less that of the path's end.", "eV": {"r²SCAN+rVV10": 0.72, "CCSD(T) on a cluster": 1.01, "HSE06-D3(BJ)": 0.79, "rev-vdW-DF2": 0.65, "RPBE": 1.03, "ωB97M-V on a cluster": 0.91}, "agreement": "The slab's 3 methods with dispersion span 0.14 eV, or 19% of r²SCAN+rVV10's value.", "zero_point_term_to_add_eV": {"r²SCAN+rVV10": -0.01}}, {"quantity": "adsorption energy", "definition": "The energy of the adsorbed complex less that of the reactants apart. It's negative where the gas binds, before it reacts. Only places near the reacting sites were searched.", "eV": {"r²SCAN+rVV10": -0.71, "CCSD(T) on a cluster": -0.59, "HSE06-D3(BJ)": -0.61, "rev-vdW-DF2": -0.62, "RPBE": -0.11, "ωB97M-V on a cluster": -0.6}, "agreement": "The slab's 3 methods with dispersion agree on the sign, and span 0.10 eV, or 14% of r²SCAN+rVV10's value. RPBE, without dispersion, has the same sign as r²SCAN+rVV10.", "zero_point_term_to_add_eV": {"r²SCAN+rVV10": 0.07}}, {"quantity": "reaction energy", "definition": "The energy of the products apart less that of the reactants apart. It's negative where the step releases energy. The surface after was relaxed from this path's end, and may not be in its lowest form.", "eV": {"r²SCAN+rVV10": -0.1, "CCSD(T) on a cluster": -0.07, "HSE06-D3(BJ)": 0.04, "rev-vdW-DF2": -0.03, "RPBE": 0.14, "ωB97M-V on a cluster": -0.03}, "agreement": "The slab's 3 methods with dispersion disagree on the sign, and span 0.14 eV. RPBE, without dispersion, has the opposite sign to r²SCAN+rVV10.", "zero_point_term_to_add_eV": {"r²SCAN+rVV10": -0.08}}, {"quantity": "reaction energy to the lowest product found", "definition": "The same equation's energy, to the lowest product of a separate search over sites and conformers, which a learned potential proposed and DFT relaxed. No path to that product was calculated. This case's series take this value. Its route or site, before it relaxed: at the grafted Si, with the molecule's proton passed on by an OH bonded to one Si. In it O105 is bonded to H118 and Si82; Si112 is bonded to O98, O116, Cl114 and Cl115; O116 is bonded to O117 and Si112; H118 is bonded to O105.", "eV": {"r²SCAN+rVV10": -0.37, "HSE06-D3(BJ)": -0.23, "rev-vdW-DF2": -0.31, "RPBE": -0.11}, "agreement": "The slab's 3 methods with dispersion agree on the sign, and span 0.14 eV, or 38% of r²SCAN+rVV10's value. RPBE, without dispersion, has the same sign as r²SCAN+rVV10."}, {"quantity": "reaction energy before anything leaves", "definition": "The energy of the path's end less that of the reactants apart.", "eV": {"r²SCAN+rVV10": -0.58, "CCSD(T) on a cluster": -0.5, "HSE06-D3(BJ)": -0.45, "rev-vdW-DF2": -0.49, "RPBE": 0.0, "ωB97M-V on a cluster": -0.48}, "agreement": "The slab's 3 methods with dispersion agree on the sign, and span 0.13 eV, or 22% of r²SCAN+rVV10's value.", "zero_point_term_to_add_eV": {"r²SCAN+rVV10": -0.02}}, {"quantity": "desorption energy of what leaves", "definition": "The energy of the products apart less that of the path's end. It includes the surface's relaxation afterwards, and no barrier to it was searched for.", "eV": {"r²SCAN+rVV10": 0.48, "CCSD(T) on a cluster": 0.43, "HSE06-D3(BJ)": 0.49, "rev-vdW-DF2": 0.46, "RPBE": 0.14, "ωB97M-V on a cluster": 0.45}, "agreement": "The slab's 3 methods with dispersion agree on the sign, and span 0.03 eV, or 6% of r²SCAN+rVV10's value. RPBE, without dispersion, has the same sign as r²SCAN+rVV10.", "zero_point_term_to_add_eV": {"r²SCAN+rVV10": -0.07}}], "rate_constants": {"about": "log₁₀ of rates in s⁻¹ over one saddle at one site, by harmonic transition-state theory. Each takes its method's energies, and r²SCAN+rVV10's quantum vibrations of the atoms that the zero-point terms cover, with those under 50 cm⁻¹ raised to that. The spread is that of the methods with dispersion. It isn't the whole error, since tunnelling, other paths, anharmonic motion and the other atoms' entropy are left out. None is given where a barrier is too low for the theory, or from a molecule that the method binds by under 3kT. They haven't been checked against measurements, and aren't rates of growth or etching.", "tables": [{"of": "From the gas over the saddle. It's for a free site and an ideal gas at 1 Torr, and holds while adsorbed molecules mostly desorb again. None is given where they would mostly fill the site.", "rates": [{"celsius": 100, "log10_per_second": {"r²SCAN+rVV10": -1.5, "CCSD(T) on a cluster": -6.4, "HSE06-D3(BJ)": -4.1, "rev-vdW-DF2": -1.7, "RPBE": -13.4, "ωB97M-V on a cluster": -5.3}, "spread_in_decades": 4.9}, {"celsius": 200, "log10_per_second": {"r²SCAN+rVV10": -1.3, "CCSD(T) on a cluster": -5.1, "HSE06-D3(BJ)": -3.3, "rev-vdW-DF2": -1.5, "RPBE": -10.7, "ωB97M-V on a cluster": -4.2}, "spread_in_decades": 3.8}, {"celsius": 300, "log10_per_second": {"r²SCAN+rVV10": -1.1, "CCSD(T) on a cluster": -4.3, "HSE06-D3(BJ)": -2.8, "rev-vdW-DF2": -1.2, "RPBE": -8.8, "ωB97M-V on a cluster": -3.5}, "spread_in_decades": 3.2}, {"celsius": 400, "log10_per_second": {"r²SCAN+rVV10": -0.9, "CCSD(T) on a cluster": -3.7, "HSE06-D3(BJ)": -2.4, "rev-vdW-DF2": -1.1, "RPBE": -7.5, "ωB97M-V on a cluster": -3.0}, "spread_in_decades": 2.8}]}, {"of": "From the adsorbed complex over the saddle. The molecule can desorb instead, so this doesn't rank gases by how readily they react.", "rates": [{"celsius": 100, "log10_per_second": {"r²SCAN+rVV10": 0.6, "CCSD(T) on a cluster": -2.7, "HSE06-D3(BJ)": -0.6, "rev-vdW-DF2": 1.5, "RPBE": null, "ωB97M-V on a cluster": -1.7}, "spread_in_decades": 4.2}, {"celsius": 200, "log10_per_second": {"r²SCAN+rVV10": 2.7, "CCSD(T) on a cluster": 0.1, "HSE06-D3(BJ)": 1.7, "rev-vdW-DF2": 3.4, "RPBE": null, "ωB97M-V on a cluster": 0.8}, "spread_in_decades": 3.3}, {"celsius": 300, "log10_per_second": {"r²SCAN+rVV10": 4.0, "CCSD(T) on a cluster": 1.9, "HSE06-D3(BJ)": 3.2, "rev-vdW-DF2": 4.6, "RPBE": null, "ωB97M-V on a cluster": 2.5}, "spread_in_decades": 2.7}, {"celsius": 400, "log10_per_second": {"r²SCAN+rVV10": 5.0, "CCSD(T) on a cluster": 3.1, "HSE06-D3(BJ)": 4.3, "rev-vdW-DF2": 5.5, "RPBE": null, "ωB97M-V on a cluster": 3.7}, "spread_in_decades": 2.4}]}, {"of": "Backwards from the path's end over the saddle. The molecule can desorb instead, so this doesn't rank gases by how readily they react.", "rates": [{"celsius": 100, "log10_per_second": {"r²SCAN+rVV10": 1.4, "CCSD(T) on a cluster": -2.5, "HSE06-D3(BJ)": 0.5, "rev-vdW-DF2": 2.3, "RPBE": null, "ωB97M-V on a cluster": -1.1}, "spread_in_decades": 4.8}, {"celsius": 200, "log10_per_second": {"r²SCAN+rVV10": 3.3, "CCSD(T) on a cluster": 0.2, "HSE06-D3(BJ)": 2.6, "rev-vdW-DF2": 4.1, "RPBE": null, "ωB97M-V on a cluster": 1.4}, "spread_in_decades": 3.9}, {"celsius": 300, "log10_per_second": {"r²SCAN+rVV10": 4.6, "CCSD(T) on a cluster": 2.0, "HSE06-D3(BJ)": 4.0, "rev-vdW-DF2": 5.2, "RPBE": null, "ωB97M-V on a cluster": 3.0}, "spread_in_decades": 3.2}, {"celsius": 400, "log10_per_second": {"r²SCAN+rVV10": 5.4, "CCSD(T) on a cluster": 3.3, "HSE06-D3(BJ)": 4.9, "rev-vdW-DF2": 6.0, "RPBE": null, "ωB97M-V on a cluster": 4.1}, "spread_in_decades": 2.7}]}]}, "notes": ["HSE06-D3(BJ)'s exact exchange is on VASP's coarser grid (PRECFOCK = Fast). "], "states": {"about": "All of these are r²SCAN+rVV10's, unless a key names another method. An atom's number is its place in the cell, and a bonded neighbour is any atom within about 1.3 times the sum of the covalent radii, which at a saddle can be a mere contact. Energies count from the surface before the step, with any arriving gas far away. An imaginary wavenumber is from DFT's curvature along a direction that the optimiser's model gave, so its size is roughly a lower limit. Stiff vibrations are the harmonic ones above 1300 cm⁻¹, of the atoms around the reacting bonds alone. A slab's gap and edges are those of the whole thin slab at its k-points, surface states and underside included, so they aren't the material's own. Where a molecule has no bound empty level, its LUMO is a state of its box. The dipole is the whole cell's, and is positive where its positive end is on top. Bader's charges are from VASP's smooth valence density, in basins that critic2 found, and in tests lay up to 0.23 e from those of our DFT code (about 6% of Si's, and 10% of H's). ", "in_order": [{"state": "the surface before the step", "is": "a minimum", "lengths_Å": {"H109–Cl113": 2.45, "O105–H109": 0.96, "Si112–Cl113": 2.03}, "stiff_vibrations_per_cm": [3746], "bonded_neighbours_Å": {"O105": "H109 0.96, Si82 1.63", "H109": "O105 0.96", "Si112": "O98 1.60, Cl114 2.02, Cl115 2.02, Cl113 2.03", "Cl113": "Si112 2.03"}, "bader_charges_e": {"O105": -1.5, "H109": 0.69, "Si112": 3.01, "Cl113": -0.73}, "gap_eV": {"r²SCAN+rVV10": 6.62, "HSE06-D3(BJ)": 7.69}, "band_edges_from_the_vacuum_eV": {"r²SCAN+rVV10": {"highest_filled": -8.24, "lowest_empty": -1.61}, "HSE06-D3(BJ)": {"highest_filled": -9.15, "lowest_empty": -1.46}}, "dipole_e_Å": -0.12}, {"state": "the arriving gas", "is": "a molecule of H₂O₂", "lengths_Å": {"O116–H118": 0.97}, "stiff_vibrations_per_cm": [1327, 1430, 3727, 3729], "bonded_neighbours_Å": {"O116": "H118 0.97, O117 1.45", "H118": "O116 0.97"}, "bader_charges_e": {"O116": -0.61, "H118": 0.61}, "homo_lumo_gap_eV": {"r²SCAN+rVV10": 5.93, "HSE06-D3(BJ)": 7.35}}, {"state": "the adsorbed complex", "is": "a minimum off the path, the lowest that was found with the gas whole, which may lie at another site", "energy_eV": -0.71, "lengths_Å": {"O116–H118": 0.98, "O116–H109": 1.76, "H118–O104": 1.91}, "stiff_vibrations_per_cm": [1397, 1472, 3363, 3495, 3640], "bonded_neighbours_Å": {"O104": "H108 0.96, Si81 1.63", "H109": "O105 0.98", "O116": "H118 0.98, O117 1.45", "H118": "O116 0.98"}, "bader_charges_e": {"O104": -1.48, "H109": 0.68, "O116": -0.69, "H118": 0.67, "sum over the atoms from the gas": -0.01}, "gap_eV": {"r²SCAN+rVV10": 5.47, "HSE06-D3(BJ)": 6.75}, "dipole_e_Å": -0.34}, {"state": "the path's start", "is": "a minimum", "energy_eV": -0.58, "lengths_Å": {"Si112–O116": 3.75, "H118–O105": 1.91, "H109–Cl113": 2.73, "O116–H118": 0.98, "O105–H109": 0.96, "Si112–Cl113": 2.04}}, {"state": "the saddle", "is": "a saddle", "energy_eV": 0.15, "lengths_Å": {"Si112–O116": 1.79, "H118–O105": 1.19, "H109–Cl113": 2.16, "O116–H118": 1.25, "O105–H109": 0.99, "Si112–Cl113": 2.3}, "angles_deg": {"H118–O116–Si112": 117, "Cl113–Si112–O116": 78, "O116–H118–O105": 166, "H109–O105–H118": 96, "O105–H109–Cl113": 132, "Si112–Cl113–H109": 99}, "imaginary_wavenumber_per_cm": 291, "stiff_vibrations_per_cm": [1471, 1742, 3160, 3372], "bonded_neighbours_Å": {"O105": "H109 0.99, H118 1.19, Si82 1.69", "H109": "O105 0.99", "Si112": "O98 1.62, O116 1.79, Cl114 2.05, Cl115 2.16, Cl113 2.30", "Cl113": "Si112 2.30", "O116": "H118 1.25, O117 1.46, Si112 1.79", "H118": "O105 1.19, O116 1.25"}, "bader_charges_e": {"O105": -1.43, "H109": 0.67, "Si112": 3.02, "Cl113": -0.69, "O116": -0.83, "H118": 0.68}, "gap_eV": {"r²SCAN+rVV10": 4.63, "HSE06-D3(BJ)": 5.97}, "dipole_e_Å": -0.29}, {"state": "the path's end", "is": "a minimum", "energy_eV": -0.58, "lengths_Å": {"Si112–O116": 1.67, "H118–O105": 0.97, "H109–Cl113": 1.31, "O116–H118": 2.08, "O105–H109": 1.78, "Si112–Cl113": 4.63}, "stiff_vibrations_per_cm": [1399, 2495, 3598, 3675], "bonded_neighbours_Å": {"O105": "H118 0.97, Si82 1.64", "H109": "Cl113 1.31", "Si112": "O98 1.60, O116 1.67, Cl114 2.01, Cl115 2.02", "Cl113": "H109 1.31", "O116": "O117 1.46, Si112 1.67", "H118": "O105 0.97"}, "bader_charges_e": {"O105": -1.48, "H109": 0.4, "Si112": 3.07, "Cl113": -0.42, "O116": -0.83, "H118": 0.7}, "gap_eV": {"r²SCAN+rVV10": 5.31, "HSE06-D3(BJ)": 6.77}, "dipole_e_Å": -0.03}, {"state": "the surface after the step", "is": "a minimum", "lengths_Å": {"Si112–O116": 1.66, "H118–O105": 0.96, "O116–H118": 2.81}, "stiff_vibrations_per_cm": [1412, 3570, 3781], "bonded_neighbours_Å": {"O105": "H118 0.96, Si82 1.62", "Si112": "O98 1.61, O116 1.66, Cl114 2.01, Cl115 2.02", "O116": "O117 1.46, Si112 1.66", "H118": "O105 0.96"}, "bader_charges_e": {"O105": -1.47, "Si112": 3.07, "O116": -0.85, "H118": 0.68}, "gap_eV": {"r²SCAN+rVV10": 5.72, "HSE06-D3(BJ)": 7.46}, "band_edges_from_the_vacuum_eV": {"r²SCAN+rVV10": {"highest_filled": -8.01, "lowest_empty": -2.29}, "HSE06-D3(BJ)": {"highest_filled": -9.02, "lowest_empty": -1.56}}, "dipole_e_Å": -0.02}, {"state": "the leaving gas", "is": "a molecule of HCl", "lengths_Å": {"H109–Cl113": 1.28}, "stiff_vibrations_per_cm": [2970], "bonded_neighbours_Å": {"H109": "Cl113 1.28", "Cl113": "H109 1.28"}, "bader_charges_e": {"H109": 0.28, "Cl113": -0.28}, "homo_lumo_gap_eV": {"r²SCAN+rVV10": 7.8, "HSE06-D3(BJ)": 8.31}}]}, "structures": {"about": "Positions in Å of the reacting groups and the atoms that hold them, with the vacuum along +z. The slab is periodic in its plane, so two bonded atoms may be printed a cell apart. The minima and saddles are r²SCAN+rVV10's.", "the path's start": "Si82 3.42 2.76 12.78; O98 3.42 -1.53 13.86; O105 3.17 2.11 14.26; H109 3.91 1.67 14.68; Si112 3.58 -1.94 15.39; Cl113 4.49 -0.40 16.37; Cl114 4.70 -3.60 15.63; Cl115 1.75 -2.31 16.20; O116 1.50 1.06 16.23; O117 0.16 0.55 15.97; H118 1.75 1.45 15.36; H119 0.35 -0.40 15.89", "the saddle": "Si82 3.41 2.73 12.73; O98 3.49 -1.42 13.82; O105 3.27 2.17 14.32; H109 4.14 1.96 14.74; Si112 3.10 -1.21 15.38; Cl113 4.86 0.21 15.78; Cl114 3.94 -2.51 16.73; Cl115 1.21 -2.25 15.39; O116 2.28 0.37 15.59; O117 0.83 0.51 15.71; H118 2.66 1.30 14.85; H119 0.56 -0.45 15.61", "the path's end": "Si82 3.43 2.76 12.78; O98 3.44 -1.60 13.89; O105 3.32 2.12 14.28; H109 4.84 1.74 15.14; Si112 2.57 -1.56 15.23; Cl113 5.98 1.52 15.74; Cl114 3.73 -1.29 16.85; Cl115 1.39 -3.18 15.47; O116 1.59 -0.25 14.94; O117 0.44 -0.16 15.83; H118 2.58 1.53 14.47; H119 -0.07 -0.95 15.57"}, "run_times": ["search for the lowest product with the learned potential PET-MAD and D3(BJ), 2 runs (117 to 119 atoms): 543 to 730 s each on 16 vCPUs (AMD EPYC, Intel Xeon).", "first guesses at the step's saddles with the learned potential PET-MAD and D3(BJ), 2 runs (117 to 119 atoms): 446 to 557 s each on 16 vCPUs (AMD EPYC, Intel Xeon).", "relaxations with a learned potential, and not DFT, 3 runs (115 to 119 atoms): 20 to 32 s each on one shared H100.", "checks of the proposed structures with the learned potential PET-MAD and D3(BJ), 3 runs (117 to 119 atoms): 29 to 139 s each on 8 vCPUs (Intel Xeon).", "search for the step's paths with the learned potential PET-MAD and D3(BJ) (119 atoms): 4,905 s on 16 vCPUs (AMD EPYC).", "searches for saddles and their ends with a learned potential, and not DFT, 3 runs (119 atoms): 46 to 199 s each on one shared H100.", "single points of a molecule or a capped cluster in HSE06-D3(BJ), ωB97M-V, r²SCAN+rVV10, in a triple-zeta basis, in PySCF, 7 runs (2 to 16 atoms): 7 to 143 s each on 8 vCPUs (AMD EPYC).", "CCSD(T) of a molecule or a capped cluster in a triple-zeta basis, with MP2 in a quadruple-zeta one, in PySCF, 5 runs (12 to 16 atoms): 120 to 676 s each on 16 vCPUs (AMD EPYC, Intel Xeon).", "CCSD(T) of a molecule or a capped cluster in a triple-zeta basis, with MP2 in a quadruple-zeta one, in PySCF, 2 runs (2 to 4 atoms): 6 to 10 s each on 8 vCPUs (AMD EPYC)."]}